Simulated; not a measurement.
{"formula": "SrY2O4", "space_group": "Pnma", "property": "effective masses", "method": {"name": "r²SCAN without spin–orbit coupling or phonons, as the bare bands' conductivity masses, averaged over each edge's carriers at 300 K", "program": "The DFT code and BoltzTraP2 26.3.1"}, "notes": ["A carrier's mass is the harmonic mean over directions.", "The distance to the next band is the least at one k-point, among the states within 0.1 eV of the edge.", "The remaining notes are on the crystal's structure and ground state.", "The gap in r²SCAN is typically 20 to 30% too narrow, by our tests."], "caution": "Some of these results are doubtful; see the notes after them.", "structure": {"cell": {"a": 10.073, "b": 3.409, "c": 11.921}, "sites": [["Sr", "4c", 0.2472, 0.25, 0.1496], ["Y", "4c", 0.0769, 0.25, 0.3879], ["Y", "4c", 0.0771, 0.25, 0.8895], ["O", "4c", 0.075, 0.25, 0.5774], ["O", "4c", 0.2886, 0.25, 0.825], ["O", "4c", 0.3743, 0.25, 0.5199], ["O", "4c", 0.4855, 0.25, 0.2839]], "relaxed_in": "r²SCAN", "starting_structure": "a measured one from the Crystallography Open Database"}, "values": {"electron_mass_mₑ": 0.82, "electron_masses_by_direction_mₑ": {"along b": 0.56, "along c": 0.87, "along a": 1.3}, "electron_density_of_states_mass_mₑ": 0.86, "effective_density_of_conduction_states_at_300_K_per_cm3": 2e+19, "conduction_bottom_at": "Γ", "distance_to_the_next_conduction_band_eV": 0.34, "hole_mass_mₑ": 3.0, "hole_masses_by_direction_mₑ": {"along c": 2.5, "along a": 3.1, "along b": 3.8}, "hole_density_of_states_mass_mₑ": 2.9, "effective_density_of_valence_states_at_300_K_per_cm3": 1.2e+20, "valence_top_at": "Γ", "distance_to_the_next_valence_band_eV": 0.0}, "ground_state": {"method": "r²SCAN", "program": "dft", "energy_above_hull_meV_per_atom": 0, "magnetic_order": "none"}, "notes_on_the_results": {"on_the_method": {"known_error": "We have no test on bands as narrow as its holes', whose masses depend strongly on the functional, and whose real carriers often hop as small polarons, while in our tests the electrons' masses of 12 semiconductors were 8% off HSE06's."}}, "run_times": {"this_property": ["r²SCAN single point with band energies, 6 runs (28 atoms, 24 k-points): from 13 s (bands at 36 k-points) to 63 s (bands at 320 k-points) on 16 vCPUs (AMD EPYC), summing to 4.1 min.", "BoltzTraP2, band interpolation and Boltzmann transport (28 atoms, 10 bands, 397 irreducible k-points): 11 s on 4 vCPUs (Intel Xeon).", "Together these used 66 vCPU-minutes."]}}